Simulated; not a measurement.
{"formula": "SrB2C2", "space_group": "I4/mcm", "property": "Seebeck coefficient against doping and temperature", "of": {"carriers": "holes"}, "method": {"name": "Boltzmann equation at a constant relaxation time, on HSE06's bands with spin–orbit coupling", "program": "The DFT code and BoltzTraP2 26.3.1", "known_error": "In our tests on 16 doped crystals with gaps under 1 eV in r²SCAN, it missed 66 measured coefficients by 20 μV/K in the median, and nine in ten by under 70. Our tests had bands that were fitted to HSE06's levels at fewer k-points."}, "notes": ["Each mass is that of one parabolic band with as many holes and the same conductivity or Seebeck coefficient. Those are of the holes alone, and count the undoped crystal's own among them.", "The values without an axis are for grains of all orientations side by side.", "While one sign of carrier conducts, the coefficient depends on how the relaxation time changes with energy, and not on its length. The second set of values has scattering in proportion to the density of states, which in doped crystals missed measurements by more, nearly always falling short, and sometimes had the wrong sign.", "Doping only moves the Fermi level in the static crystal's bands, which is crude at 10²¹ per cm³. Phonon drag and polarons are left out, and whether the crystal can be so doped or so heated isn't calculated."], "caution": "Some of these results are doubtful; see the notes after them.", "structure": {"cell": {"a": 5.395, "c": 8.146}, "sites": [["Sr", "4a", 0, 0, 0.25], ["B", "8h", 0.1396, 0.6396, 0], ["C", "8h", 0.3416, 0.8416, 0]], "relaxed_in": "r²SCAN", "starting_structure": "a calculated one, made by putting other elements into a structure from the Materials Project or the Crystallography Open Database and relaxing it with the learned potential PET-OMat"}, "values": {"net_doping_per_cm3": [1e+18, 1e+19, 1e+20, 1e+21], "seebeck_coefficient_microvolt_per_K": {"300 K": [552, 356, 173, 60], "600 K": [655, 458, 266, 115], "900 K": [344, 513, 328, 156]}, "seebeck_coefficient_with_scattering_by_density_of_states_microvolt_per_K": {"300 K": [499, 303, 125, 16], "600 K": [586, 391, 199, 47], "900 K": [36, 422, 251, 82]}, "seebeck_coefficient_by_axis_microvolt_per_K": {"a": {"300 K": [553, 357, 174, 61], "600 K": [656, 460, 268, 116], "900 K": [371, 515, 330, 157]}, "c": {"300 K": [549, 352, 168, 54], "600 K": [647, 451, 259, 108], "900 K": [223, 500, 321, 151]}}, "conductivity_over_relaxation_time_1e18_per_ohm_m_s": {"300 K": [0.054, 0.54, 5.3, 46], "600 K": [0.05, 0.5, 4.9, 44], "900 K": [0.091, 0.46, 4.5, 40]}, "conductivity_over_relaxation_time_by_axis_1e18_per_ohm_m_s": {"a": {"300 K": [0.067, 0.67, 6.6, 59], "600 K": [0.063, 0.62, 6.2, 55], "900 K": [0.11, 0.58, 5.6, 51]}, "c": {"300 K": [0.029, 0.29, 2.8, 22], "600 K": [0.026, 0.25, 2.5, 21], "900 K": [0.05, 0.23, 2.2, 19]}}, "undoped_seebeck_coefficient_microvolt_per_K": {"600 K": 116, "900 K": 50}, "undoped_seebeck_coefficient_with_scattering_by_density_of_states_microvolt_per_K": {"600 K": -231, "900 K": -243}, "undoped_seebeck_coefficient_by_axis_microvolt_per_K": {"a": {"600 K": 155, "900 K": 87}, "c": {"600 K": -41, "900 K": -94}}, "undoped_conductivity_over_relaxation_time_1e18_per_ohm_m_s": {"600 K": 0.0027, "900 K": 0.078}, "undoped_conductivity_over_relaxation_time_by_axis_1e18_per_ohm_m_s": {"a": {"600 K": 0.0032, "900 K": 0.094}, "c": {"600 K": 0.0016, "900 K": 0.048}}, "undoped_carriers_of_each_sign_per_cm3": {"600 K": 2.9e+16, "900 K": 8.8e+17}, "fermi_level_below_the_valence_band_top_eV": {"300 K": [-0.1, -0.04, 0.04, 0.2], "600 K": [-0.26, -0.14, -0.01, 0.18], "900 K": [-0.42, -0.27, -0.08, 0.14]}, "conductivity_mass_in_electron_masses": {"300 K": [0.52, 0.52, 0.53, 0.61], "600 K": [0.56, 0.56, 0.57, 0.64], "900 K": [0.62, 0.62, 0.63, 0.7]}, "seebeck_mass_in_electron_masses": {"300 K": [1.6, 1.6, 1.6, 2.0], "600 K": [1.8, 1.8, 1.8, 2.1], "900 K": [1.9, 2.0, 2.0, 2.2]}, "highest_power_factor_over_relaxation_time_1e10_W_per_m_K2_s": {"300 K": 17, "600 K": 58, "900 K": 99}, "doping_at_that_power_factor_per_cm3": {"300 K": 2e+20, "600 K": 1e+21, "900 K": 1e+21}, "seebeck_coefficient_at_that_power_factor_microvolt_per_K": {"300 K": 119, "600 K": 115, "900 K": 156}, "gap_of_these_bands_eV": 0.85}, "ground_state": {"method": "r²SCAN", "program": "dft", "energy_above_hull_meV_per_atom": 0, "magnetic_order": "none"}, "notes_on_the_results": {"notes": ["HSE06's levels were calculated at every k-point. A rough fit to them, from r²SCAN's bands, served only to choose the first of those k-points.", "The bands have a gap of 0.85 eV, against a gap of 0.56 eV in r²SCAN with spin–orbit coupling.", "Within 0.3 eV of their top, the valence bands have maxima at a point near k = (0.26, 0.26, 0) (4 valleys). Here k is in the reciprocal axes of the conventional cell. Valleys with a barrier of under 15 meV between them count as one. Where two bands cross, the interpolation can make the crossing look like a valley.", "The sums count the calculated bands' states within 1.2 eV of the band edges, with BoltzTraP2's limit on the Fermi function's argument (fd._FD_XMAX) set to 60. For the second set, our script finds the mean squared velocity at each energy in bins of 0.005 meV, on up to eight randomly shifted k-meshes.", "BoltzTraP2 interpolated the bands from 400 k-points that symmetry leaves distinct, and misses further points near the edges by about 1 meV. As a check, the sums were repeated with those further points in the interpolation, with other random shifts. That changes the given tables of Seebeck coefficients and conductivities by 1% or less, with a coefficient's size taken as at least 86 μV/K and at most 500.", "The undoped crystal's own electrons and holes change the coefficient by 10 μV/K or more up to 10¹⁹ per cm³ at 900 K, and the second set's often at heavier doping and lower temperature too. Those values hang on the gap, and on giving electrons and holes the same relaxation time.", "The undoped values hang on the gap, and the coefficient above all on the assumption that electrons and holes have the same relaxation time. At 600 and 900 K the two sets disagree even in its sign, so the bands alone don't settle it. At 600 K they hold only for a perfect crystal, since a real one's defects can outnumber so few carriers. At 300 K so few carriers cross the gap that they aren't given.", "The highest power factor is sought among the dopings of 10¹⁷ to 10²¹ per cm³ that give the coefficient the carriers' own sign, and leave the Fermi level within 0.5 eV of the gap. At 600 and 900 K it is still rising at one of those limits.", "The remaining notes are on the crystal's structure and ground state.", "At its size, the gap in r²SCAN is typically 20 to 40% too narrow, by our tests, and can be under half the real one."]}, "run_times": {"this_property": ["r²SCAN+SOC single point with band energies, 6 runs (10 atoms, 144 k-points): from 6 s (bands at 12 k-points) to 24 s (bands at 251 k-points) on 16 vCPUs (AMD EPYC), summing to 70 s.", "Gaussian-process model of a hybrid's correction to the bands, 4 runs: 2 s each on 4 vCPUs (AMD EPYC), summing to 8 s.", "HSE06+SOC single point with band energies, 3 runs (10 atoms, 75 k-points, light settings): from 30 s to 38 s (both of those: bands at 19 k-points) on 16 vCPUs (AMD EPYC), summing to 1.7 min.", "HSE06+SOC single point with band energies, 4 runs (10 atoms, 75 k-points, light settings): from 41 s (bands at 8 k-points) to 12 min (bands at 239 k-points) on 16 vCPUs (Intel Xeon), summing to 24 min.", "BoltzTraP2, band interpolation and Boltzmann transport, 2 runs (10 atoms, 6 bands): 11 s (440 irreducible k-points) and 19 s (400 irreducible k-points) on 4 vCPUs (Intel Xeon).", "BoltzTraP2, band interpolation and search for valleys (10 atoms, 6 bands, 400 irreducible k-points): 4 s on 4 vCPUs (Intel Xeon).", "Together these used 7.3 vCPU-hours."]}}